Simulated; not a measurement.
{"material": "Boron phosphide on MoSSe (Se–Mo–S from the bottom), antiparallel", "series": ["One layer on MoSSe (Se–Mo–S from the bottom), antiparallel, on a common lattice: the upper layer changes", "Boron phosphide on one layer, antiparallel, on a common lattice: the lower layer changes"], "method": "Plane-wave PAW DFT in VASP, with static nuclei and a dipole correction, for a free-standing stack. It's relaxed in r²SCAN+rVV10 at 380 eV and 12×12 k-points, and again in each of rev-vdW-DF2, optB86b-vdW and LDA, on that method's own lattice. The layers are strained to one lattice, at which their tensions cancel, so there is no moiré. HSE06-D3(BJ) gives single points on the r²SCAN+rVV10 structures, at 350 eV and 9×9 k-points. Levels are generalised Kohn–Sham ones, on the mesh and the lines of symmetry, or for HSE06 on its mesh and at the main method's edges and valleys. Spin–orbit coupling is left out unless it's named, and starts with spin were tried in r²SCAN+rVV10. Each layer's type of structure is assumed, and it may never have been made in that form. The whole upper layer is shifted along the cell's long diagonal, and at each shift only its mean place in the plane is held. Each stacking keeps its symmetry, which in the hollows is threefold. Barriers and stresses are read from a Fourier series through those energies and slopes. Real bilayers switch by moving their walls, so the barrier gives no coercive field. The FFT grids are set by hand, so that compared runs share them, and VASP warns wherever one is under its accurate size.", "definitions": "In the eclipsed stacking the facing anions lie over each other, and the hollow ones are a third and two thirds of the cell's long diagonal from it. A stacking's letters are its planes' sites from the bottom, with capitals for the anions and a space between layers. Two layers are parallel if the sites run the same way from the first plane of each to its second. The binding energy is against the layers alone on the same lattice, per area of one interface, and a spacing is between the facing planes of atoms. The potential's step is the electrostatic potential in the vacuum above less that below, and so is positive where the dipole points up. An electron's vacuum level is that much higher below than above. The polarisation is the dipole per area, which is ε₀ times the step. The moved electrons are those that cross the middle of a gap as the layers are put together.", "known_errors": ["Against measurements, r²SCAN+rVV10's mean absolute error, as a share of their mean, is 16% for the steps of BN's and four dichalcogenides' parallel stacks of 2 to 6 layers (chiefly Wang et al., arXiv:2108.07659, and Cao et al., arXiv:2407.20303; 14 values, mostly too low; 18% in changes between like cases, with 13 of 16 the right way; mark met); 2.8% for a BN bilayer's steps up to 1.7 GPa (arXiv:2609.30491; 5 values, mostly too high; 13% in changes between like cases, with 10 of 10 the right way; mark met); 6% for the splittings at K between the layers of WSe₂ (2 values; 36% in changes between like cases, with 1 of 1 the right way; mark met); 7% for bilayers' shear modes (10 values, mostly too low; 29% in changes between like cases, with 4 of 4 the right way; mark met); 6% for their breathing modes (7 values, mostly too low; 48% in changes between like cases, with 5 of 5 the right way; mark met); 51% for a shear wall's width in WS₂ (Weston et al., arXiv:1911.12664, who don't define it; 1 value, too high; mark missed); 0.3% for hexagonal layers' lattice constants, against their bulk crystals' (11 values, mostly too high; 2.2% in changes between like cases, with 53 of 53 the right way; mark met); 1.6% for the distances between layers' middles, against their bulk crystals' (13 values, mostly too high; 3.4% in changes between like cases, with 67 of 67 the right way; mark met). The marks are our own, and were set beforehand.", "Barriers and binding energies weren't checked against measurements. In an early sample of these bilayers, the bridge's energy differs from the RPA's by 6% (40 cases, and 30% at worst) in r²SCAN+rVV10, and by 77% (40 cases, mostly above, and 124% at worst) in HSE06-D3(BJ). Neither the RPA nor HSE06-D3(BJ) has its own spacings, on which that energy depends steeply.", "The LDA has no long-range dispersion. Its binding energies in an early sample of bilayers differ from r²SCAN+rVV10's by 34% (144 cases, mostly below, and 50% at worst).", "In an early sample, Quantum ESPRESSO differs from VASP by 7% (47 cases, mostly below, and at worst −9.9 against +1.9 mV) in the step, and 11% (56 cases, mostly below, and 18% at worst) in the bridge's energy. Each such percentage is the sum of the differences' sizes over the sum of the values'. A later case can differ by more than the sample's worst.", "A Janus layer's own step differs between the codes through Quantum ESPRESSO's potentials, which were made for PBE. In one MoSSe layer its step is 11% under VASP's with PseudoDojo's and 5% over with SG15's, while harder potentials move VASP's by under 2%.", "Band edges and gaps weren't checked against measurements. These methods' gaps, HSE06's included, are usually under a free layer's quasiparticle gap."], "layers_from_the_bottom": [{"layer": "MoSSe (Se–Mo–S from the bottom)", "structure": "trigonal prismatic (H)", "r²SCAN+rVV10": {"own_lattice_constant_A": 3.236, "strain_percent": -0.62, "size_of_its_own_step_V": 0.747}}, {"layer": "boron phosphide", "structure": "a flat honeycomb", "r²SCAN+rVV10": {"own_lattice_constant_A": 3.199, "strain_percent": 0.53, "size_of_its_own_step_V": 0.0}}], "symmetry": "The two hollow stackings aren't related by symmetry, so they can differ in energy, and their dipoles needn't be opposite.", "lattice_constant_A": {"r²SCAN+rVV10": 3.216, "rev-vdW-DF2": 3.218, "optB86b-vdW": 3.218, "LDA": 3.181}, "binding_energy_in_the_lower_hollow_meV_per_A2": {"r²SCAN+rVV10": 20.25, "LDA": 14.05}, "stackings": {"first hollow": {"sites": "AbA Ba", "spacing_A": {"r²SCAN+rVV10": 3.515, "rev-vdW-DF2": 3.419, "optB86b-vdW": 3.423, "LDA": 3.336}, "potential's_step_mV": {"r²SCAN+rVV10": -633.7, "rev-vdW-DF2": -596.9, "optB86b-vdW": -611.2, "LDA": -572.7, "HSE06-D3(BJ)": -694.2}, "upward_force_left_on_the_upper_layer_eV_per_A_per_cell": {"HSE06-D3(BJ)": -0.084}, "electrons_moved_up_1e12_per_cm2": {"r²SCAN+rVV10": [-5.14]}, "shear_mode_of_rigid_layers_per_cm": {"r²SCAN+rVV10": 11.7, "rev-vdW-DF2": 12.3, "optB86b-vdW": 12.3, "LDA": 13.5}, "breathing_mode_of_rigid_layers_per_cm": {"r²SCAN+rVV10": 52.2, "rev-vdW-DF2": 54.5, "optB86b-vdW": 54.1, "LDA": 52.3}, "gap_eV": {"r²SCAN+rVV10": 0.999, "rev-vdW-DF2": 0.944, "rev-vdW-DF2 with spin–orbit coupling": 0.924, "optB86b-vdW": 0.954, "LDA": 0.837, "HSE06": 1.278}, "valence_and_conduction_edges_against_the_vacuum_above_eV": {"r²SCAN+rVV10": [-5.359, -4.36], "rev-vdW-DF2": [-5.338, -4.395], "rev-vdW-DF2 with spin–orbit coupling": [-5.338, -4.414], "optB86b-vdW": [-5.314, -4.36], "LDA": [-5.341, -4.504], "HSE06": [-5.49, -4.212]}, "their_places": {"r²SCAN+rVV10": ["K, with 1% and 99% on the layers from the bottom", "K, with 100% and 0% on the layers from the bottom"], "rev-vdW-DF2 with spin–orbit coupling": ["K, with 2% and 98% on the layers from the bottom", "K, with 86% and 14% on the layers from the bottom"], "HSE06": ["K, with 1% and 99% on the layers from the bottom", "K, with 100% and 0% on the layers from the bottom"]}}, "second hollow": {"sites": "AbA Cb", "energy_over_the_first_hollow_meV_per_cell": {"r²SCAN+rVV10": -25.58, "rev-vdW-DF2": -28.72, "optB86b-vdW": -28.48, "LDA": -30.47, "HSE06-D3(BJ)": -35.41}, "spacing_A": {"r²SCAN+rVV10": 3.349, "rev-vdW-DF2": 3.244, "optB86b-vdW": 3.25, "LDA": 3.141}, "potential's_step_mV": {"r²SCAN+rVV10": -491.9, "rev-vdW-DF2": -438.8, "optB86b-vdW": -454.0, "LDA": -395.9, "HSE06-D3(BJ)": -550.4}, "upward_force_left_on_the_upper_layer_eV_per_A_per_cell": {"HSE06-D3(BJ)": -0.093}, "electrons_moved_up_1e12_per_cm2": {"r²SCAN+rVV10": [-9.82]}, "shear_mode_of_rigid_layers_per_cm": {"r²SCAN+rVV10": 28.3, "rev-vdW-DF2": 30.3, "optB86b-vdW": 30.1, "LDA": 32.3}, "breathing_mode_of_rigid_layers_per_cm": {"r²SCAN+rVV10": 56.0, "rev-vdW-DF2": 59.1, "optB86b-vdW": 58.7, "LDA": 60.1}, "gap_eV": {"r²SCAN+rVV10": 1.12, "rev-vdW-DF2": 0.964, "rev-vdW-DF2 with spin–orbit coupling": 0.956, "optB86b-vdW": 0.968, "LDA": 0.858, "HSE06": 1.363}, "valence_and_conduction_edges_against_the_vacuum_above_eV": {"r²SCAN+rVV10": [-5.389, -4.27], "rev-vdW-DF2": [-5.385, -4.421], "rev-vdW-DF2 with spin–orbit coupling": [-5.378, -4.422], "optB86b-vdW": [-5.356, -4.388], "LDA": [-5.408, -4.549], "HSE06": [-5.507, -4.145]}, "their_places": {"r²SCAN+rVV10": ["K, with 10% and 90% on the layers from the bottom", "K, with 35% and 65% on the layers from the bottom"], "rev-vdW-DF2 with spin–orbit coupling": ["K, with 18% and 82% on the layers from the bottom", "K, with 8% and 92% on the layers from the bottom"], "HSE06": ["K, with 9% and 91% on the layers from the bottom", "K, with 23% and 77% on the layers from the bottom"]}}, "bridge": {"sites": "midway between the hollows", "energy_over_the_first_hollow_meV_per_cell": {"r²SCAN+rVV10": -4.82, "LDA": -4.86, "HSE06-D3(BJ)": -5.49}, "spacing_A": {"r²SCAN+rVV10": 3.487, "LDA": 3.311}, "potential's_step_mV": {"r²SCAN+rVV10": -573.8, "LDA": -495.5, "HSE06-D3(BJ)": -635.2}, "upward_force_left_on_the_upper_layer_eV_per_A_per_cell": {"HSE06-D3(BJ)": -0.083}}, "eclipsed": {"sites": "AbA Ac", "energy_over_the_first_hollow_meV_per_cell": {"r²SCAN+rVV10": 26.95, "rev-vdW-DF2": 26.83, "optB86b-vdW": 26.57, "LDA": 25.25, "HSE06-D3(BJ)": 40.32}, "spacing_A": {"r²SCAN+rVV10": 3.744, "rev-vdW-DF2": 3.632, "optB86b-vdW": 3.637, "LDA": 3.587}, "potential's_step_mV": {"r²SCAN+rVV10": -611.6, "rev-vdW-DF2": -563.5, "optB86b-vdW": -578.4, "LDA": -549.4, "HSE06-D3(BJ)": -680.6}, "upward_force_left_on_the_upper_layer_eV_per_A_per_cell": {"HSE06-D3(BJ)": -0.072}}}, "sliding_between_the_hollows": {"change_in_the_step_from_the_first_to_the_second_mV": {"r²SCAN+rVV10": 141.7, "rev-vdW-DF2": 158.1, "optB86b-vdW": 157.2, "LDA": 176.8, "HSE06-D3(BJ)": 143.9}, "half_the_change_in_polarisation_pC_per_m": {"r²SCAN+rVV10": 0.627, "rev-vdW-DF2": 0.7, "optB86b-vdW": 0.696, "LDA": 0.783, "HSE06-D3(BJ)": 0.637}, "methods_agree_on_that_change's_sign": "yes", "methods_agree_on_the_lower_hollow": "yes", "barrier_from_the_lower_hollow_meV_per_cell": {"r²SCAN+rVV10": 25.94, "LDA": 31.08}, "barrier_from_the_lower_hollow_meV_per_A2": {"r²SCAN+rVV10": 2.897, "LDA": 3.545}, "barrier_from_the_higher_hollow_meV_per_cell": {"r²SCAN+rVV10": 0.36, "LDA": 0.61}, "largest_shear_stress_out_of_the_lower_hollow_MPa": {"r²SCAN+rVV10": 529.0, "rev-vdW-DF2": 604.0, "optB86b-vdW": 598.0, "LDA": 679.0}}, "r²SCAN+rVV10_along_the_long_diagonal": {"shift_from_the_eclipsed_stacking_A": [0.0, 0.928, 1.856, 2.321, 2.785, 3.249, 3.713, 4.641], "energy_meV_per_cell": [26.95, 12.52, 0.0, 0.2, -4.82, -17.09, -25.58, 6.39], "spacing_A": [3.744, 3.62, 3.515, 3.519, 3.487, 3.404, 3.349, 3.572], "potential's_step_mV": [-611.6, -605.8, -633.7, -616.9, -573.8, -520.5, -491.9, -571.8]}, "r²SCAN+rVV10_structure_in_the_second_hollow": {"cell_A": [[2.7847, -1.6078, 0.0], [2.7847, 1.6078, 0.0], [0.0, 0.0, 21.0]], "fractional_positions": {"Se": "0.0000 0.0000 0.3441", "Mo": "0.3333 0.3333 0.4251", "S": "0.0000 0.0000 0.4981", "P": "0.6667 0.6667 0.6573", "B": "0.3333 0.3333 0.6578"}}, "run_times": ["r²SCAN+rVV10 relaxation in VASP, 15 runs (2 to 5 atoms): 20 to 266 s each on 8 vCPUs (AMD EPYC, Intel Xeon).", "r²SCAN+rVV10 relaxation in VASP, 6 runs (5 atoms): 182 to 461 s each on 16 vCPUs (AMD EPYC).", "r²SCAN+rVV10 single point and bands in VASP, 2 runs (5 atoms): 103 to 134 s each on 16 vCPUs (AMD EPYC).", "r²SCAN+rVV10 single points in VASP, 2 runs (5 atoms): 269 to 356 s each on 8 vCPUs (AMD EPYC).", "rev-vdW-DF2 relaxation in VASP, 18 runs (2 to 5 atoms): 13 to 202 s each on 8 vCPUs (AMD EPYC, Intel Xeon).", "rev-vdW-DF2 single point and bands in VASP, 2 runs (5 atoms): 43 to 46 s each on 8 vCPUs (AMD EPYC).", "rev-vdW-DF2 single point and bands with spin–orbit coupling in VASP, 2 runs (5 atoms): 214 to 235 s each on 16 vCPUs (AMD EPYC, Intel Xeon).", "rev-vdW-DF2 single points in VASP, 2 runs (5 atoms): 181 to 198 s each on 8 vCPUs (AMD EPYC).", "optB86b-vdW relaxation in VASP, 18 runs (2 to 5 atoms): 12 to 188 s each on 8 vCPUs (AMD EPYC, Intel Xeon).", "optB86b-vdW single point and bands in VASP, 2 runs (5 atoms): 63 to 105 s each on 8 vCPUs (AMD EPYC, Intel Xeon).", "optB86b-vdW single points in VASP, 2 runs (5 atoms): 165 to 168 s each on 8 vCPUs (AMD EPYC, Intel Xeon).", "LDA relaxation in VASP, 18 runs (2 to 5 atoms): 7 to 208 s each on 8 vCPUs (AMD EPYC, Intel Xeon).", "LDA single point and bands in VASP, 2 runs (5 atoms): 65 to 67 s each on 8 vCPUs (AMD EPYC).", "LDA single points in VASP, 2 runs (5 atoms): 74 to 83 s each on 8 vCPUs (AMD EPYC, Intel Xeon).", "HSE06-D3(BJ) single point in VASP, 4 runs (5 atoms): 519 to 1,002 s each on 32 vCPUs (AMD EPYC, Intel Xeon).", "r²SCAN+rVV10 single points with spin in VASP, 2 runs (5 atoms): 174 to 404 s each on 8 vCPUs (AMD EPYC).", "r²SCAN+rVV10 single points of the layers, together and alone, in VASP, 2 runs (5 atoms): 149 to 163 s each on 8 vCPUs (AMD EPYC)."]}